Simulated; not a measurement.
{"material": "amorphous Si₄₆La₂₆Sr₁₈Ti₁₀ oxide", "family": "silicate, aluminate and oxynitride glasses", "design": {"Al": 0, "Mg": 0, "Sr": 18, "La": 26, "Y": 0, "Sc": 0, "Ta": 0, "Ti": 10, "nitrogen": 0}, "nominal_atomic_percent": {"Si": 17.1, "La": 9.66, "Sr": 6.69, "Ti": 3.72, "O": 62.83}, "method": "A learned potential (a NEP fitted to r²SCAN) cooled 16 melts of about 400 atoms from 3620 K at 7 K/ps in LAMMPS. Anions were kept from pairing in the melts, and any percentage of N in the name is of the anions. The densities and neighbours are the potential's, at 300 K, over the 16 that stayed amorphous. The mean coordination counts the anions around a cation, which lie within 3.2 Å of La, 2.1 Å of Si, 3.3 Å of Sr and 2.55 Å of Ti. The neighbours are counted in the same way. The rest are means over small cells, which the potential quenched faster. r²SCAN in the DFT code relaxed the atoms without spin, in a cell whose volume the potential had set, and HSE06 was run on the result. A gap lies between a cell's highest filled and lowest empty levels at Γ, so tail and defect states count. The formation energy is from the elements' crystals and O₂ and N₂ molecules, with no correction. The quench is many orders of magnitude faster than any real melt's, and the glass has no hydrogen or pores, so a deposited film may be denser or lighter. This composition may crystallise or unmix when it is really melted.", "check_against_measurements": {"summary": "This method's density was compared with 56 measurements on bulk silicate, aluminate and oxynitride glasses, of which 23 were new after the potential's last refit. It was 4% low on average and 11% low at worst, in the only glass with Ta, and a change between two glasses was off by 3.7% (root mean square). Only one glass had Ti, and every one with nitrogen also had Mg, Sr, Sc, Y or La. The number density is the same quantity over the known mean mass, so it has the same errors. No deposited film was compared, and nor was any gap, formation energy or coordination number.", "properties": {"density": {"bar": "met", "least_change_taken_as_resolved": "8%"}, "number density": {"bar": "met", "least_change_taken_as_resolved": "8%"}}}, "density_g_per_cm3": {"mean": 4.033, "standard_error": 0.013}, "atoms_per_nm3": {"mean": 67.611, "standard_error": 0.192}, "mean_coordination": {"mean": 5.533, "standard_error": 0.015}, "formation_energy_ev_per_atom": {"mean": -3.27, "standard_error": 0.006}, "r2scan_gap_ev": {"mean": 3.711, "standard_error": 0.081}, "hse06_gap_ev": {"mean": 5.027, "standard_error": 0.077}, "each_glass_density_g_per_cm3": [4.043, 4.067, 4.067, 4.043, 3.994, 4.094, 4.001, 4.086, 4.072, 4.033, 4.046, 4.102, 3.962, 3.988, 4.027, 3.904], "neighbours": {"La": {"O": {"number": 7.173, "distance_angstrom": 2.563}}, "Si": {"O": {"number": 4.003, "distance_angstrom": 1.637}}, "Sr": {"O": {"number": 7.343, "distance_angstrom": 2.686}}, "Ti": {"O": {"number": 5.042, "distance_angstrom": 1.941}}}, "small_cells": {"asked": 6, "relaxed": 6, "with_hse06": 6, "whose_relaxation_ended_early": 0, "with_crystalline_order": 0}, "run_times": ["a learned potential's quench at 7 K/ps in LAMMPS, 4 melts to a run, 4 runs (398 to 401 atoms): 2,965 to 3,030 s each on 4 vCPUs (AMD EPYC).", "a learned potential's quench of 6 small cells in LAMMPS (81 atoms): 294 s on 4 vCPUs (AMD EPYC).", "r²SCAN relaxation, 6 runs (81 to 83 atoms): 55 to 161 s each on 16 vCPUs (Intel Xeon).", "r²SCAN single point, 6 runs (81 to 83 atoms): 8 to 16 s each on 16 vCPUs (Intel Xeon).", "HSE06 single point, 6 runs (81 to 83 atoms): 21 to 38 s each on 16 vCPUs (Intel Xeon)."]}